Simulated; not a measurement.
{"formula": "GeO2", "space_group": "P4_2/mnm", "property": "phonon-limited carrier mobility", "of": {"carriers": "holes"}, "method": {"name": "Iterated Boltzmann equation with all phonons and electron–phonon matrix elements in PBEsol at the structure given, dipoles and quadrupoles included, on bands that our own script fitted to HSE06's, without spin–orbit coupling", "program": "ABINIT 10.8.3, and our DFT code for HSE06's bands", "known_error": "It leaves out defects, dopants, polarons and two-phonon scattering, and in our tests ten mobilities of crystals without oxygen came out 0.7 to 3.2 times those measured, and those of KTaO₃'s and anatase's electrons, which lie in bands of d states, five and eight times."}, "notes": ["The conductivity mass is the harmonic mean over three axes.", "Values without an axis are means over directions.", "The acoustic phonons' share is that of the resistivity's mean over directions, on the coarser mesh of wavevectors.", "The remaining notes are on the crystal's structure and ground state.", "The gap in r²SCAN is typically 20 to 30% too narrow, by our tests."], "values": {"drift_mobility_300K_cm2_per_V_s": 38, "drift_mobility_by_axis_300K_cm2_per_V_s": {"a": 39, "c": 35}, "weighted_mobility_300K_cm2_per_V_s": 58, "diffusion_coefficient_300K_cm2_per_s": 0.98, "momentum_relaxation_time_300K_fs": 29, "acoustic_branches_share_of_resistance_to_nearest_5_percent": 5, "conductivity_mass_300K_in_electron_masses": 1.4, "conductivity_mass_by_axis_300K_in_electron_masses": {"a": 1.2, "c": 1.8}, "density_of_states_mass_of_all_valleys_300K_in_electron_masses": 1.3, "effective_density_of_states_300K_1e19_per_cm3": 3.8, "modelled_seebeck_coefficient_at_1e18_per_cm3_300K_microvolt_per_K": 480, "modelled_highest_power_factor_300K_microwatt_per_cm_K2": 6.0, "electronic_permittivity": 3.9, "static_permittivity": 14.0, "highest_phonon_energy_meV": 102}, "structure": {"cell": {"a": 4.411, "c": 2.87}, "sites": [["Ge", "2a", 0, 0, 0], ["O", "4f", 0.306, 0.306, 0]], "relaxed_in": "r²SCAN", "starting_structure": "a measured one from the Crystallography Open Database"}, "measured": ["The measured static permittivity is 14.5, in the basal plane (quoted by Bushick et al., arXiv:1911.09750, 2019).", "A static permittivity can change greatly with temperature where a phonon is soft."], "ground_state": {"method": "r²SCAN", "program": "our DFT code", "energy_above_hull_meV_per_atom": 0, "magnetic_order": "none"}, "notes_on_the_results": {"notes": ["The holes lie in one valley at Γ.", "The permittivities are PBEsol's, with its gap widened by 2.01 eV, as much as HSE06 widens it between PBEsol's edges. 1/ε∞ − 1/ε₀, together with the polar phonons' energy, sets how strongly those of long wavelength scatter. At shorter wavelengths the scattering keeps more of PBEsol's own screening.", "The Seebeck coefficient and the power factor are from a model with these carriers alone, in which the conductivity is a power of the energy, fitted to the Boltzmann equation's solution. The power factor is the highest within the doping that the model covers, at about 4 × 10¹⁹ per cm³. The model leaves out scattering by dopants, screening by their carriers, and phonon drag. In our tests on 19 samples of seven crystals, within the doping that it covers, it gave 0.3 to 1.4 times the measured Seebeck coefficients, and typically 0.8 times. It gave 1.2 to 6 times four measured power factors. Whether a crystal with so wide a gap can be doped that far isn't calculated.", "With PBEsol's own bands (conductivity mass 1.4 mₑ) and electronic permittivity (4.5), the mobility would be about the same. With a third as many wavevectors for the carriers, the mobility is 2% higher. That is for the mean. The coarser mesh gives 39 in the basal plane and 38 along c."]}, "run_times": {"this_property": ["ABINIT, PBEsol search for band valleys with its ground state (6 atoms): 95 s on 32 vCPUs (AMD EPYC).", "ABINIT, PBEsol DFPT electron–phonon coupling with its ground state and iterative Boltzmann mobilities (6 atoms, 96-point q-mesh, k-meshes up to 30×30×40 near the band edge): 34 min on 60 vCPUs (Intel Xeon)."]}}